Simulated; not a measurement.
{"formula": "EuMgH4", "space_group": "Cmc2_1", "property": "band gap", "method": {"name": "HSE06, without phonons or spin–orbit coupling", "program": "our DFT code", "known_error": "In our tests on three rock-salt chalcogenides of divalent europium, HSE06's gap was 1 to 1.5 eV narrower than the measured one, and we have no test on its other compounds."}, "notes": ["The least direct gap is taken within one spin.", "With divalent europium this gap depends on the code: VASP's is usually about 0.3 eV narrower than our DFT code's.", "HSE06's band edges were sought on its k-mesh, at points where the ground state's bands lie at or near their edges, and where its own levels pointed to a narrower gap. So a place that symmetry doesn't fix is usually taken from those bands, and is only rough.", "HSE06 with spin–orbit coupling isn't set up here for magnets.", "Coordinates of k are in the reciprocal axes of the conventional cell.", "The remaining notes are on the crystal's structure and ground state.", "r²SCAN can make the volume of a compound of divalent Eu 5% too small.", "r²SCAN puts europium's filled 4f states too high, so the real gap may be much wider than r²SCAN's.", "r²SCAN can choose the wrong magnetic order, or give one to a crystal that really has none."], "caution": "The crystal's structure or ground state is in some doubt; see the notes after the results.", "values": {"band_gap_eV": 1.55, "gap_type": "indirect", "valence_top_at": "zone-boundary point k = (0, 1, 0)", "conduction_bottom_at": "near k = (0.32, 0, 0)", "least_direct_gap_eV": 1.99, "least_direct_gap_at": "near k = (0.32, 0, 0)", "band_gap_with_spin_orbit_eV": null}, "structure": {"cell": {"a": 3.863, "b": 13.105, "c": 5.542}, "sites": [["Eu", "4a", 0, 0.1516, 0], ["Mg", "4a", 0, 0.4163, 0.0505], ["H", "4a", 0, 0.068, 0.5965], ["H", "4a", 0, 0.2971, 0.2522], ["H", "4a", 0, 0.3322, 0.7725], ["H", "4a", 0, 0.4555, 0.4028]], "relaxed_in": "r²SCAN", "starting_structure": "a calculated one from the Materials Project"}, "ground_state": {"method": "r²SCAN", "program": "our DFT code", "energy_above_hull_meV_per_atom": 0, "band_gap_eV": 0.25, "magnetic_order": "ferromagnetic"}, "notes_on_the_results": {"notes": ["Both edges belong to the majority spin.", "The remaining notes are on the crystal's structure and ground state.", "Learned potentials relaxed some other structures of this formula and put them higher, and DFT didn't calculate them, so one may still be lower."]}, "run_times": {"this_property": ["Our DFT code, HSE06 single point with band energies (12 atoms, 48 k-points, bands at 4 k-points, spin-polarised): 29 s on 16 vCPUs (AMD EPYC)."]}}